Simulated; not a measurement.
{"formula": "MgPd6Sn", "space_group": "P4/mmm", "property": "electric field gradients and quadrupole couplings", "method": {"name": "r²SCAN", "program": "our DFT code", "known_error": "In our tests on 74 crystals, 83 quadrupole couplings of various elements lay typically 10% from the measured ones, and within 25% four times in five, though small ones can be far off."}, "notes": ["The gradients are for atoms at rest. Vzz is the tensor's principal value of largest size. A coupling is the size of eQVzz/h, for the isotope's tabulated quadrupole moment Q (Stone, IAEA, INDC(NDS)-0833, 2021). A site's number counts its element's sites in the structure's order.", "Spin–orbit coupling is left out, which can move the gradients at and beside Sn. In our tests it moved some heavy elements' by next to nothing, and Bi's in Bi₂Se₃ by over half."], "caution": "Some of these results are doubtful; see the notes after them.", "structure": {"cell": {"a": 5.595, "c": 3.992}, "sites": [["Mg", "1a", 0, 0, 0], ["Pd", "2f", 0, 0.5, 0], ["Pd", "4k", 0.2495, 0.2495, 0.5], ["Sn", "1c", 0.5, 0.5, 0]], "relaxed_in": "r²SCAN", "starting_structure": "a calculated one from the Alexandria database"}, "values": {"sites": {"Mg": {"Vzz_1e21_V_per_m2": -0.25, "asymmetry": 0.0, "Vzz_axis": "along c", "isotope": "25Mg", "quadrupole_coupling_size_MHz": 1.2, "highest_NQR_line_MHz": 0.36}, "Pd1": {"Vzz_1e21_V_per_m2": -5.57, "asymmetry": 0.01, "isotope": "105Pd", "quadrupole_coupling_size_MHz": 88.9, "highest_NQR_line_MHz": 26.7}, "Pd2": {"Vzz_1e21_V_per_m2": -5.38, "asymmetry": 0.01, "isotope": "105Pd", "quadrupole_coupling_size_MHz": 85.8, "highest_NQR_line_MHz": 25.8}, "Sn": {"Vzz_1e21_V_per_m2": 1.83, "asymmetry": 0.0}}}, "ground_state": {"method": "r²SCAN", "program": "our DFT code", "energy_above_hull_meV_per_atom": 5, "magnetic_order": "none"}, "notes_on_the_results": {"notes": ["The gradient at Pd1 and Pd2 is what is left of large parts that cancel. In our repeats of gradients over 0.3 × 10²¹ V/m² that passed our other checks, our DFT code's and VASP's sizes differed by over a quarter at 3 of 36 sites of Pd and 12 of 55 of Pt.", "At Pd1, Pd2 and Sn, a coarser mesh of k-points may change the gradient by up to a quarter, or by 0.04 × 10²¹ V/m² where it is small."]}, "run_times": {"this_property": ["Our DFT code, r²SCAN single point with electric field gradients (8 atoms, 3,146 k-points): 17 s on 16 vCPUs (AMD EPYC).", "Our DFT code, r²SCAN single point with electric field gradients (8 atoms, 1,408 k-points): 31 s on 4 vCPUs (AMD EPYC).", "Together these used 6.6 vCPU-minutes."]}}